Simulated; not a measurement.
{"formula": "ZrN", "space_group": "Fm-3m", "property": "relaxed structure and ground state", "method": {"name": "revPBE", "program": "dft", "in_general": "The crystal is relaxed with density functional theory in a plane-wave PAW code, using revPBE, a GGA functional, with spin. DFT starts from a learned potential's guess (PET-MAD or PET-OMat) where that lies near the starting structure, and from the starting structure too where the guess goes far. A few collinear magnetic orders are tried wherever a moment survives, and the relaxation keeps the starting symmetry unless such an order lowers it. All this is at 0 K, for perfectly ordered crystals, without zero-point energy, spin–orbit coupling, a Hubbard U or long-range dispersion forces."}, "structure": {"cell": {"a": 4.612}, "sites": [["Zr", "4a", 0, 0, 0], ["N", "4b", 0.5, 0.5, 0.5]], "relaxed_in": "revPBE", "starting_structure": "a measured one from the Crystallography Open Database", "before_relaxation": {"space_group": "Fm-3m", "cell": {"a": 4.578}, "sites": [["Zr", "4a", 0, 0, 0], ["N", "4b", 0.5, 0.5, 0.5]]}}, "values": {"volume_Å3_per_atom": 12.26, "density_g_per_cm3": 7.13, "formation_energy_eV_per_atom": -1.575, "band_gap_eV": 0.0, "magnetic_order": "none"}, "measured": ["Measured at an unlisted temperature: a = 4.578 Å (Monatshefte für Chemie 106, 1137, 1975; COD 1538058). The relaxed volume is 2.2% larger."], "notes_on_the_results": {"notes": ["Relaxed ZrN: space group Fm-3m, 2 atoms in the primitive cell, 12.26 Å³ per atom, 7.13 g/cm³", "Neighbours: Zr has 6 N at 2.31 Å and 12 Zr at 3.26 Å [ZrN₆ octahedron]. N has 6 Zr at 2.31 Å.", "Formation energy: −1.575 eV per atom, from hcp Zr (space group P6_3/mmc) and N₂ molecules.", "Magnetism: no moments. No lower state came from starting with parallel spins.", "Band gap (revPBE): none, so it is a metal. The density of states at the Fermi level, averaged over about 0.1 eV, is 0.34 per eV per atom."]}, "run_times": {"this_calculation": ["revPBE single point, 4 runs (2 atoms): from 1 s (7×7×7 k-mesh, spin-polarised) to 3 s (13×13×13 k-mesh, spin-polarised, light settings) on 4 vCPUs, summing to 7 s.", "revPBE relaxation, 2 runs (2 atoms, 4 steps): 2 s (15×15×15 k-mesh) and 4 s (20×20×20 k-mesh) on 4 vCPUs (AMD EPYC).", "revPBE single point with band energies (2 atoms, 12×12×12 k-mesh, bands at 256 k-points): 1 s on 4 vCPUs (AMD EPYC).", "Together these used 56 vCPU-seconds."]}}